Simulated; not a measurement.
{"formula": "Y4ScCu5", "space_group": "P4/mmm", "property": "relaxed structure and formation energy", "method": {"name": "r²SCAN", "program": "dft", "known_error": "On alloys and other crystals with few anions or none in our tests, it missed measured formation enthalpies by 0.05 eV per atom and volumes by 1.5% on average. Its competing phases and elements may have used any of our builds. Put on one zero, their energies agreed within 0.13 meV per atom in nine of ten, but about one magnetic run in fifty ended in another state."}, "notes": ["A learned potential took the relaxation's first steps, and DFT finished it. No distortion of lower symmetry was looked for, except any that an order of spins or orbitals brings, so the crystal may be unstable against one.", "The hull is built from a list of measured and predicted phases of these elements, in the same method. Most of those were relaxed by a learned potential and then loosely by DFT, which in a few left the potential's cell as it was.", "In our tests the cohesive energies of 22 transition metals missed by 0.4 eV per atom on average, and a compound carries its elements' errors in proportion.", "The states at the Fermi level are averaged over about 0.1 eV.", "A label such as Y1 counts that element's sites, in the structure's order.", "The formation energy is relative to hcp Y (ferromagnetic in r²SCAN, unlike the real metal; the moments lower that metal by about 40 meV per Y atom), hcp Sc (ferromagnetic in r²SCAN, unlike the real metal; the moments lower that metal by about 40 meV per Sc atom) and fcc Cu.", "Our list of phases has no other structure of this formula, so none was compared."], "structure": {"cell": {"a": 3.419, "c": 17.091}, "sites": [["Y", "2g", 0, 0, 0.1929], ["Y", "2g", 0, 0, 0.3977], ["Sc", "1a", 0, 0, 0], ["Cu", "1d", 0.5, 0.5, 0.5], ["Cu", "2h", 0.5, 0.5, 0.0838], ["Cu", "2h", 0.5, 0.5, 0.296]], "relaxed_in": "r²SCAN", "before_relaxation": {"source": "a calculated one from the Alexandria database", "space_group": "P4/mmm", "cell": {"a": 3.423, "c": 17.344}, "sites": [["Y", "2g", 0, 0, 0.1928], ["Y", "2g", 0, 0, 0.3976], ["Sc", "1a", 0, 0, 0], ["Cu", "1d", 0.5, 0.5, 0.5], ["Cu", "2h", 0.5, 0.5, 0.0848], ["Cu", "2h", 0.5, 0.5, 0.2954]]}}, "values": {"formation_energy_eV_per_atom": -0.224, "energy_above_hull_meV_per_atom": 24, "cohesive_energy_eV_per_atom": 4.22, "band_gap_eV": 0.0, "states_at_fermi_level_per_eV_per_atom": 0.55, "unenhanced_sommerfeld_coefficient_mJ_per_K2_per_mol_of_atoms": 1.3, "density_g_per_cm3": 5.97, "volume_Å3_per_atom": 19.97, "magnetic_order": "none", "dimensions_of_bonding": 3, "is_polar": false, "nearest_neighbours_Å": {"Sc–Cu": 2.81, "Y–Cu": 2.98}, "neighbours": {"Y1": "8 Cu (4 at 2.99 and 4 at 3.05 Å), 1 Sc at 3.30 Å and 5 Y (4 at 3.42 and 1 at 3.50 Å)", "Y2": "8 Cu at 2.98 Å and 6 Y (4 at 3.42 and 2 at 3.50 Å)", "Sc": "8 Cu at 2.81 Å, 2 Y at 3.30 Å and 4 Sc at 3.42 Å", "Cu1": "8 Y at 2.98 Å and 6 Cu (4 at 3.42 and 2 at 3.49 Å)", "Cu2": "4 Sc at 2.81 Å, 5 Cu (1 at 2.86 and 4 at 3.42 Å) and 4 Y at 3.05 Å", "Cu3": "8 Y (4 at 2.98 and 4 at 2.99 Å) and 5 Cu (4 at 3.42 and 1 at 3.49 Å)"}, "lowest_mixture_of_other_formulas": [{"formula": "YCu", "space_group": "Pnma", "share_of_atoms": 0.8, "formation_energy_eV_per_atom": -0.242, "structure_is_from": "the Materials Project"}, {"formula": "ScCu", "space_group": "Pm-3m", "share_of_atoms": 0.2, "formation_energy_eV_per_atom": -0.27, "structure_is_from": "the Materials Project"}], "energy_above_that_mixture_meV_per_atom": 24}, "notes_on_the_results": {"notes": ["The relaxed crystal is itself among the listed phases, one from Alexandria.", "No lower state came from starting with parallel spins."]}, "run_times": {"relaxation_and_ground_state": ["The learned potential PET-MAD, first guess at the structure, which DFT may not use (10 atoms): 10 s on 4 vCPUs (Intel Xeon).", "r²SCAN single point, 5 runs (10 atoms): from 8 s (50 k-points, spin-polarised) to 22 s (162 k-points, spin-polarised, light settings) on 4 vCPUs, summing to 74 s.", "r²SCAN relaxation, 2 runs (10 atoms, 4 steps): 25 s (400 k-points) and 31 s (256 k-points) on 4 vCPUs.", "r²SCAN single point with band energies (10 atoms, 256 k-points, bands at 126 k-points): 44 s on 4 vCPUs (Intel Xeon Platinum 8259CL).", "Together these used 12 vCPU-minutes."]}}